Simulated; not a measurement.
{"formula": "BiPS4", "space_group": "Ibca", "property": "a calculation that gave no result", "of": "relaxed structure and ground state", "method": {"name": "r²SCAN", "program": "ABINIT 10.8.3", "in_general": "The crystal is relaxed with density functional theory in ABINIT, a plane-wave PAW code, using r²SCAN, a meta-GGA functional, with spin. DFT starts from a learned potential's guess (PET-MAD or PET-OMat) where that lies near the starting structure, and from the starting structure too where the guess goes far. A few collinear magnetic orders are tried wherever a moment survives, and the relaxation keeps the starting symmetry unless such an order lowers it. All this is at 0 K, for perfectly ordered crystals, without zero-point energy, spin–orbit coupling, a Hubbard U or long-range dispersion forces. ABINIT's PAW files are the JTH set, which was made with PBE."}, "notes": ["Its times may leave out other runs that it had begun."], "structure": {"relaxed_in": null, "starting_structure": "a measured one from the Crystallography Open Database", "before_relaxation": {"space_group": "Ibca", "cell": {"a": 10.601, "b": 11.112, "c": 19.661}, "sites": [["Bi", "8e", 0, 0.25, 0.1014], ["Bi", "8e", 0, 0.25, 0.3586], ["P", "8c", 0.0347, 0, 0.25], ["P", "8d", 0.25, 0.279, 0], ["S", "16f", 0.0709, 0.0032, 0.6657], ["S", "16f", 0.0979, 0.1094, 0.497], ["S", "16f", 0.1395, 0.1583, 0.2571], ["S", "16f", 0.2397, 0.1726, 0.086]]}}, "notes_on_the_results": {"notes": ["Our own script stopped ABINIT's run of band energies, because its log had been silent for 30 minutes. But ABINIT logs only the first k-point of such a run, so it was probably still working. That is listed as an error, though the stop was ours."]}, "run_times": {"this_calculation": ["The learned potential PET-MAD, first guess at the structure, which DFT may not use (48 atoms): 15 s on 4 vCPUs (AMD EPYC).", "ABINIT, r²SCAN single point (48 atoms, 9 k-points, spin-polarised, light settings): 53 min on 16 vCPUs (Intel Xeon).", "The learned potential PET-OMat, finite-difference Hessian to precondition DFT's relaxation, 3 runs (48 atoms): 10 to 17 s each on 4 vCPUs, summing to 44 s.", "ABINIT, r²SCAN relaxation, 3 runs (48 atoms): from 77 min (9 k-points, 3 steps) to 84 min (9 k-points, 4 steps) on 16 vCPUs, summing to 4.0 h.", "ABINIT, r²SCAN single point with band energies, unfinished, 2 runs (48 atoms): 52 min (12 k-points) and 58 min (16 k-points) on 16 vCPUs (AMD EPYC).", "Together these used 107 vCPU-hours."]}}